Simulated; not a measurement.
{"material": "amorphous SiO₂/largely crystalline HfO₂ with an oxide layer of 50% Lu and 50% V", "family": "dipole layers between amorphous silica and largely crystalline hafnia", "design": {"dopant": "V", "codopant": "Lu", "share": 50}, "added_cations_1e14_per_cm2": {"Lu": 3.63, "V": 3.63}, "method": "Learned potentials made this structure. NEP89 quenched the two films, and PET-MAD relaxed them, and then, with every mass set to 25 u, melted the middle of the stack at 5000 K, held it at 3200 K for 4.5 ps, cooled it to 1400 K in 9 ps and then to 100 K, and relaxed it. r²SCAN at 500 eV (PAW, Γ point, dipole correction) then relaxed it for up to 12 steps, towards 0.12 eV/Å. Atoms tagged 0 stayed where the potentials put them, and those tagged 2 moved as one body. The undoped stacks' and crystalline oxides' values were calculated beforehand in the DFT code, with the same PAW files. A threshold shift is the vacuum step of a blank, which is the same stack with a layer of HfO₂, less this stack's.", "check_against_measurements": "This method missed its check: for six elements, differences between mean shifts were 0.32 V off, where 0.25 was allowed and predicting no change gives 0.44. That supports a large change's direction, and not its size. The other quantities are unchecked. No measured shift was compared for Lu. No measured shift was compared for V.", "limits": "There is no silicon channel, gate metal or fixed charge, and the layer was put at the interface by hand. The potentials have no explicit long-range electrostatics. PET-MAD's energies favour large dipoles more than r²SCAN's do, so it probably exaggerates differences between layers. The slab's free faces can set its gap. The melt's height is fixed by an assumed volume for each oxide, which the added thickness mostly repeats.", "note": "This is one small glass. Its step scatters from glass to glass by 0.6 to 1.2 V, depending on the layer, so only the mean of many is a prediction. A state's shares are as the DFT code divides it among the atoms, and another division would give other shares.", "zero_of_the_shifts": "The blank only adds HfO₂ to HfO₂, which should shift nothing, yet its vacuum step lies 0.26 ± 0.05 V from that of the stack with no layer, for an unknown cause. So the zero of these shifts is unsure by about that much, and those from the blank were mostly more negative than the measured ones. This layer's mean shift is negative from the blank and positive from the stack with no layer, so the calculation doesn't show which way it moves a threshold.", "threshold_shift_of_all_cells_V": {"mean": -0.132, "standard_error": 0.076, "cells": 128, "mean_from_the_stack_with_no_layer": 0.132}, "r2SCAN": {"vacuum_step_hafnia_less_silica_eV": -1.958, "slab_gap_eV": 2.4, "highest_filled_state_shares": {"O": 0.94, "Si": 0.03, "Hf": 0.0, "V": 0.0, "Lu": 0.03}, "lowest_empty_state_shares": {"O": 0.28, "Si": 0.0, "Hf": 0.03, "V": 0.68, "Lu": 0.01}, "threshold_shift_V": 0.281, "largest_force_left_eV_per_angstrom": 0.057, "dopants": {"Lu": {"effective_coordination_number": 5.09, "oxygen_bond_angstrom": 2.217, "share_of_its_oxygens_on_Si": 0.47, "share_of_its_oxygens_on_Hf": 0.47}, "V": {"effective_coordination_number": 3.87, "oxygen_bond_angstrom": 1.718, "share_of_its_oxygens_on_Si": 0.2, "share_of_its_oxygens_on_Hf": 0.53}}, "Si_O_Si_bridges": 43, "oxygens_on_one_Si": 11, "O_O_bonds": 0}, "structure_from_the_learned_potentials": {"cell_angstrom": [10.5, 10.5, 30.0], "elements": "O O O O Si O O Si Si Si O O Si O O O O Si Si O O O O O Si Si O Si O O O O O Si Si Si O Si Si Si Si O O O O O O Si O O O O O O O O O O Si Si Si O O Si O O Si O O O Si O O O Hf O O Hf O O O Hf O O Hf O Hf Hf O O O O Hf Hf Hf O O O Hf Hf O O O O O O O Hf Hf Hf Hf O O Hf Hf O O O O Hf O O Hf Hf O Hf O Hf O O O Hf O O O O O O Hf O O O O O O V O O O O V Lu O O Lu O O O O Lu O O O O V V Lu O", "tags": "010010111110011101101110100110101000000001110010011010100001000001101110212112121222212221121112211222222211111112221111121121121212121222221211111111111111111111111111", "positions_angstrom": [[6.782, 2.084, 7.692], [9.677, 8.331, 10.874], [2.41, 1.189, 8.489], [6.141, 0.869, 5.452], [10.031, 8.271, 12.483], [6.708, 7.78, 6.72], [4.768, 8.655, 10.428], [10.342, 1.94, 11.215], [10.284, 4.906, 9.998], [6.082, 8.621, 11.483], [9.967, 1.732, 12.739], [4.824, 8.987, 5.573], [7.979, 6.825, 7.138], [5.142, 2.655, 12.201], [4.621, 6.001, 10.247], [0.445, 9.464, 13.022], [10.348, 5.186, 8.374], [2.381, 0.521, 9.954], [8.604, 7.368, 10.082], [9.706, 1.882, 8.094], [1.236, 1.292, 10.78], [1.77, 4.327, 16.02], [9.028, 5.834, 10.457], [5.014, 4.557, 7.889], [4.76, 2.138, 10.708], [10.426, 5.354, 6.758], [1.465, 5.712, 6.306], [1.59, 6.177, 12.129], [2.082, 9.458, 9.571], [2.702, 5.34, 8.584], [1.129, 5.303, 10.849], [10.083, 3.88, 6.202], [10.061, 3.379, 10.499], [9.359, 0.531, 8.928], [7.016, 2.098, 6.079], [4.957, 0.007, 6.18], [5.346, 5.989, 5.63], [6.513, 0.741, 8.549], [1.21, 9.049, 8.212], [5.143, 7.518, 6.24], [9.977, 2.309, 6.548], [7.18, 7.752, 10.662], [6.91, 8.967, 15.621], [0.28, 6.858, 12.746], [9.336, 6.486, 6.263], [7.905, 10.429, 8.567], [3.709, 0.906, 10.77], [2.366, 6.455, 7.457], [0.948, 1.643, 6.213], [6.591, 9.972, 12.084], [6.053, 1.424, 9.971], [7.331, 5.355, 7.328], [8.646, 8.142, 13.353], [8.602, 1.874, 5.739], [4.118, 3.436, 9.955], [1.222, 7.476, 8.002], [6.362, 3.542, 5.679], [3.753, 7.246, 7.103], [2.174, 0.802, 6.893], [4.233, 7.288, 11.17], [5.979, 4.816, 6.608], [10.334, 9.829, 8.487], [5.356, 10.391, 7.778], [4.13, 4.898, 9.205], [1.809, 9.721, 6.865], [2.686, 7.231, 11.587], [5.881, 3.293, 13.51], [3.577, 0.885, 6.072], [9.209, 0.941, 10.492], [6.232, 4.849, 13.631], [8.404, 8.747, 14.892], [8.545, 7.534, 8.458], [7.576, 5.549, 22.722], [9.318, 1.744, 20.985], [2.324, 6.668, 23.018], [2.27, 7.236, 20.95], [4.976, 2.921, 14.906], [9.326, 1.417, 23.02], [0.704, 7.339, 18.47], [7.574, 8.076, 22.53], [8.272, 7.007, 15.539], [4.074, 4.085, 24.118], [4.066, 2.828, 22.535], [5.825, 8.041, 24.481], [2.324, 1.42, 23.02], [3.517, 6.435, 15.9], [5.826, 6.667, 23.013], [4.074, 9.334, 24.116], [2.327, 5.234, 24.548], [2.274, 1.542, 20.932], [8.105, 7.618, 18.256], [0.571, 8.075, 22.532], [7.633, 8.306, 20.339], [2.172, 0.372, 18.569], [3.93, 2.73, 20.395], [5.828, 5.233, 24.542], [0.572, 2.826, 22.537], [3.932, 6.713, 18.831], [6.003, 0.426, 19.008], [5.826, 1.417, 23.018], [9.325, 2.79, 24.49], [2.322, 8.042, 24.488], [5.824, 10.481, 24.545], [2.326, 10.483, 24.546], [4.074, 0.302, 22.726], [7.574, 2.825, 22.534], [7.802, 1.999, 18.87], [9.793, 7.134, 17.0], [7.433, 3.222, 20.448], [0.746, 3.016, 20.425], [4.148, 8.012, 20.379], [5.491, 4.095, 20.443], [6.007, 6.449, 17.069], [0.574, 9.33, 24.117], [7.575, 9.33, 24.115], [9.326, 10.48, 24.546], [5.871, 1.372, 17.068], [3.145, 9.212, 19.171], [5.95, 6.837, 20.608], [9.45, 0.431, 19.531], [7.386, 4.677, 18.934], [7.575, 0.3, 22.728], [8.849, 3.671, 17.853], [5.49, 5.436, 18.872], [9.324, 8.039, 24.484], [0.43, 8.017, 20.418], [2.433, 3.962, 20.012], [7.576, 4.083, 24.115], [5.975, 1.644, 20.753], [9.324, 5.232, 24.544], [9.978, 4.168, 14.287], [0.575, 4.082, 24.121], [7.255, 3.7, 16.376], [5.824, 2.793, 24.486], [9.601, 5.16, 16.852], [0.575, 0.299, 22.727], [0.577, 5.547, 22.728], [2.324, 2.792, 24.492], [9.327, 6.666, 23.015], [4.066, 8.077, 22.532], [0.649, 9.81, 19.427], [4.074, 5.551, 22.727], [7.79, 9.981, 18.954], [9.594, 3.939, 19.741], [9.749, 8.913, 15.937], [2.182, 5.799, 15.204], [2.006, 9.968, 16.857], [7.296, 2.551, 13.687], [9.267, 6.923, 20.838], [0.548, 1.75, 18.84], [0.4, 3.292, 15.386], [7.977, 0.873, 12.721], [2.276, 5.472, 13.451], [9.257, 9.419, 20.868], [0.212, 0.113, 14.697], [5.764, 9.41, 20.429], [9.845, 2.457, 16.487], [8.611, 10.394, 14.439], [5.635, 8.967, 17.876], [8.003, 5.015, 14.723], [1.079, 6.968, 15.821], [4.84, 3.834, 17.708], [1.229, 2.034, 14.714], [5.281, 7.492, 12.422], [6.723, 7.971, 17.067], [5.686, 2.927, 16.494], [2.574, 7.889, 17.444], [4.014, 1.301, 18.944]]}, "structure_after_r2SCAN": {"cell_angstrom": [10.5, 10.5, 30.0], "elements": "O O O O Si O O Si Si Si O O Si O O O O Si Si O O O O O Si Si O Si O O O O O Si Si Si O Si Si Si Si O O O O O O Si O O O O O O O O O O Si Si Si O O Si O O Si O O O Si O O O Hf O O Hf O O O Hf O O Hf O Hf Hf O O O O Hf Hf Hf O O O Hf Hf O O O O O O O Hf Hf Hf Hf O O Hf Hf O O O O Hf O O Hf Hf O Hf O Hf O O O Hf O O O O O O Hf O O O O O O V O O O O V Lu O O Lu O O O O Lu O O O O V V Lu O", "tags": "010010111110011101101110100110101000000001110010011010100001000001101110212112121222212221121112211222222211111112221111121121121212121222221211111111111111111111111111", "positions_angstrom": [[6.782, 2.084, 7.692], [9.784, 8.323, 10.744], [2.41, 1.189, 8.489], [6.141, 0.869, 5.452], [10.121, 8.337, 12.352], [6.708, 7.78, 6.72], [4.846, 8.624, 10.296], [10.35, 1.943, 11.204], [10.269, 4.894, 9.977], [6.095, 8.637, 11.428], [9.951, 1.739, 12.726], [4.824, 8.987, 5.573], [7.979, 6.825, 7.138], [5.172, 2.674, 12.097], [4.655, 5.967, 10.261], [0.507, 9.536, 12.905], [10.348, 5.186, 8.374], [2.377, 0.51, 9.945], [8.639, 7.365, 10.068], [9.706, 1.882, 8.094], [1.236, 1.289, 10.773], [1.739, 4.345, 15.825], [9.022, 5.821, 10.46], [5.014, 4.557, 7.889], [4.738, 2.131, 10.642], [10.426, 5.354, 6.758], [1.465, 5.712, 6.306], [1.624, 6.214, 11.987], [2.087, 9.451, 9.568], [2.702, 5.34, 8.584], [1.133, 5.303, 10.765], [10.083, 3.88, 6.202], [10.05, 3.374, 10.494], [9.359, 0.531, 8.928], [7.016, 2.098, 6.079], [4.957, 0.007, 6.18], [5.346, 5.989, 5.63], [6.513, 0.741, 8.549], [1.21, 9.049, 8.212], [5.143, 7.518, 6.24], [9.977, 2.309, 6.548], [7.25, 7.76, 10.712], [6.823, 8.978, 15.282], [0.364, 6.927, 12.665], [9.336, 6.486, 6.263], [7.905, 10.429, 8.567], [3.709, 0.89, 10.758], [2.366, 6.455, 7.457], [0.948, 1.643, 6.213], [6.544, 10.009, 12.027], [6.054, 1.427, 9.959], [7.331, 5.355, 7.328], [8.698, 8.219, 13.142], [8.602, 1.874, 5.739], [4.072, 3.416, 9.906], [1.222, 7.476, 8.002], [6.362, 3.542, 5.679], [3.753, 7.246, 7.103], [2.174, 0.802, 6.893], [4.253, 7.314, 11.084], [5.979, 4.816, 6.608], [10.334, 9.829, 8.487], [5.356, 10.391, 7.778], [4.13, 4.898, 9.205], [1.809, 9.721, 6.865], [2.687, 7.285, 11.421], [5.882, 3.437, 13.328], [3.577, 0.885, 6.072], [9.21, 0.941, 10.494], [6.23, 4.987, 13.385], [8.368, 8.821, 14.646], [8.545, 7.534, 8.458], [7.465, 5.565, 22.304], [9.215, 1.765, 20.576], [2.213, 6.684, 22.601], [2.16, 7.251, 20.544], [4.916, 3.077, 14.674], [9.215, 1.432, 22.602], [0.643, 7.38, 18.113], [7.462, 8.091, 22.112], [8.192, 7.056, 15.26], [3.963, 4.1, 23.701], [3.955, 2.844, 22.118], [5.713, 8.056, 24.064], [2.212, 1.435, 22.602], [3.484, 6.479, 15.635], [5.715, 6.682, 22.596], [3.962, 9.349, 23.699], [2.216, 5.25, 24.131], [2.176, 1.562, 20.501], [8.003, 7.604, 17.917], [0.46, 8.09, 22.115], [7.524, 8.323, 19.936], [2.044, 0.428, 18.196], [3.849, 2.776, 19.95], [5.716, 5.248, 24.124], [0.461, 2.841, 22.12], [3.846, 6.726, 18.435], [5.841, 0.372, 18.614], [5.714, 1.433, 22.601], [9.214, 2.805, 24.072], [2.211, 8.057, 24.07], [5.713, 10.497, 24.127], [2.214, 10.499, 24.128], [3.963, 0.318, 22.309], [7.463, 2.84, 22.117], [7.78, 2.014, 18.448], [9.722, 7.121, 16.682], [7.349, 3.215, 20.031], [0.653, 3.046, 20.021], [4.026, 8.022, 19.962], [5.412, 4.12, 20.109], [5.95, 6.384, 16.69], [0.463, 9.346, 23.7], [7.464, 9.345, 23.698], [9.214, 10.495, 24.129], [5.794, 1.354, 16.705], [3.044, 9.259, 18.768], [5.847, 6.845, 20.224], [9.32, 0.451, 19.125], [7.318, 4.656, 18.555], [7.464, 0.316, 22.31], [8.823, 3.617, 17.461], [5.449, 5.47, 18.542], [9.212, 8.054, 24.067], [0.322, 8.054, 20.021], [2.333, 3.989, 19.608], [7.465, 4.099, 23.697], [5.873, 1.646, 20.312], [9.212, 5.248, 24.126], [10.111, 4.279, 13.913], [0.464, 4.097, 23.704], [7.185, 3.704, 16.087], [5.712, 2.808, 24.069], [9.497, 5.147, 16.446], [0.464, 0.314, 22.309], [0.465, 5.563, 22.311], [2.212, 2.808, 24.074], [9.215, 6.682, 22.598], [3.955, 8.093, 22.115], [0.548, 9.861, 19.068], [3.962, 5.567, 22.31], [7.652, 9.995, 18.575], [9.525, 3.981, 19.349], [9.68, 8.935, 15.731], [2.162, 5.789, 14.961], [1.828, 10.068, 16.461], [7.33, 2.745, 13.541], [9.168, 6.945, 20.434], [0.409, 1.798, 18.419], [0.458, 3.321, 15.012], [7.899, 0.973, 12.59], [2.355, 5.433, 13.235], [9.136, 9.441, 20.466], [0.218, 0.223, 14.568], [5.632, 9.41, 20.059], [9.836, 2.446, 16.021], [8.572, 10.463, 14.273], [5.532, 8.89, 17.518], [8.066, 5.018, 14.418], [1.022, 6.959, 15.518], [4.757, 3.792, 17.493], [1.394, 2.107, 14.404], [5.234, 7.566, 12.374], [6.641, 7.914, 16.682], [5.621, 2.95, 16.244], [2.504, 7.943, 17.057], [3.894, 1.316, 18.528]]}, "run_times": ["melt and quench of 2 cells with the learned potential PET-MAD, 64 runs (168 atoms): 2,407 to 5,410 s each on 4 vCPUs (AMD EPYC, Intel Xeon).", "r²SCAN relaxation, 128 runs (168 atoms): 108 to 1,601 s each on 16 vCPUs (AMD EPYC, Intel Xeon).", "HSE06 single point, 4 runs (168 atoms): 664 to 1,218 s each on 16 vCPUs (AMD EPYC, Intel Xeon)."]}